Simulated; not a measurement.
{"formula": "ScI3", "space_group": "R-3", "property": "point defect", "of": {"defect": "Mg on Sc's site"}, "method": {"name": "r²SCAN+rVV10 supercell at one k-point, searched from several starting structures in PBEsol, corrected for its size, and set against HSE06's band edges", "program": "VASP 6.6.1, with our DFT code for the band edges and the permittivity, and pydefect 0.10.1 for the correction", "known_error": "Twenty-four acceptors' levels were 0.26 eV from measured ones on average, and mostly too deep, and localised holes were up to 0.8 eV too deep; formation energies were 0.5 eV off for Schottky and Frenkel pairs, nearly all in halides, and a like calculation of neutral oxygen vacancies was 0.8 eV off."}, "notes": ["Charges from +1 to −1 were calculated, in a supercell of 48 atoms whose images lie 12.9 Å apart. There, at one mean-value k-point, away from Γ, VASP relaxed eight defect structures with PBEsol, and then, with r²SCAN+rVV10, the best at each charge that the defect held. A relaxation stops, often at its first step in the second functional, once it is predicted to gain under 4 meV more in the first or 8 meV in the second, and that gain is counted. One that runs out of steps may have up to 50 meV left. The size correction (after Kumagai and Oba) uses a static permittivity of 5.0 to 10.1 by axis.", "The remaining notes are on the crystal's structure and ground state.", "The gap of a halide in r²SCAN+rVV10 is typically 25 to 35% too narrow, by our tests.", "With spin–orbit coupling a gap in r²SCAN+rVV10 is usually too narrow, so it needn't be nearer the real one than the gap without."], "caution": "Some of these results are doubtful; see the notes after them.", "values": {"host_band_gap_eV": 3.04, "stable_charges": [0, -1], "further_charges_may_be_stable": true, "transition_levels": [{"charges": "0/-1", "above_valence_band_eV": 0.66, "below_conduction_band_eV": 2.38, "kind": "hole localised at the defect"}], "formation_energy_with_fermi_level_at_valence_band_top_eV": {"0": 1.74, "-1": 2.4}, "formation_energy_with_fermi_level_in_mid_gap_eV": 0.88, "growth_for_these_energies": {"favours_the_defect": "most", "chemical_potentials_from_elements_at_0_K_eV": {"Mg": -1.55, "Sc": -2.57}, "in_equilibrium_with": ["I₂ gas at 1000 K and 1 bar", "solid MgI₂ from the Materials Project"]}, "unpaired_electrons": {"0": 1, "-1": 0}, "capture_of_a_carrier": {"charge_before": 0, "captures": "electron", "zero_phonon_line_eV": 2.38, "relaxation_energy_eV": 0.76, "mean_phonon_energy_meV": 18, "huang_rhys_factor": 42.7, "classical_barrier_to_nonradiative_capture_eV": 0.87, "emission_peak_if_radiative_eV": 1.62, "emission_width_at_300_K_eV": 0.47}}, "structure": {"cell": {"a": 7.173, "c": 20.402}, "sites": [["Sc", "6c", 0, 0, 0.1664], ["I", "18f", 0.0007, 0.3459, 0.4182]], "relaxed_in": "r²SCAN+rVV10", "starting_structure": "a calculated one from the Materials Cloud three-dimensional crystals database, as copied in the data set Massive Atomic Diversity"}, "ground_state": {"method": "r²SCAN+rVV10", "program": "our DFT code", "energy_above_hull_meV_per_atom": 0, "magnetic_order": "none"}, "notes_on_the_results": {"notes": ["Aligned by the mean electrostatic potential, HSE06's valence-band top lies 0.31 eV below r²SCAN+rVV10's, and its conduction-band bottom 0.40 eV above r²SCAN+rVV10's, whose gap is 2.33 eV with the supercell's settings. These values leave out spin–orbit coupling, which narrows the ground state's gap by 0.35 eV. Unless it is said below, a deep level stays put while those edges move, so its depth changes by that edge's shift.", "At the level (0/−1) the hole is localised on a pair of I that were 4.17 Å apart. Its energy is taken from the orbital that it empties, in the distorted cell with that orbital filled, since r²SCAN would spread it out, and moves with the valence-band top from r²SCAN to HSE06. It isn't known whether the defect can turn positive, since no starting structure put a second hole into the first one's distortion.", "At a charge of −1, it has 6 I at 2.90 Å, where Sc had 6 I at 2.88 Å. At a charge of 0 the defect has the localised hole. It is shared by two I, which close from 4.17 to 3.46 Å and hold 43% of its orbital each.", "At a charge of 0 the defect can capture an electron from the conduction-band bottom, which frees 2.38 eV. The atoms then move, by 7.6 amu^½ Å in mass-weighted distance, and give 0.76 eV to phonons, so the emission peaks at 1.62 eV. Of that relaxation, 0.14 eV is the correction for the cell's size, mostly for the ions' polarisation beyond it. The motion and its forces are only those within the cell. By the forces that set off that motion, the phonons' mean energy is 18 meV, and so the Huang–Rhys factor is 43. That makes the band 0.27 eV wide at half its height in the cold, and 0.47 eV at 300 K. The two states' parabolas cross 0.87 eV up, which is the classical barrier to capture without light. Any error in HSE06's gap passes into these energies. Stiff modes rule the phonons' mean energy, so the Huang–Rhys factor is a lower bound. The electron is taken from its band's edge, though by this method it first traps itself in this crystal, by 0.18 eV, which would lower the zero-phonon line by as much. In our tests in GaN, this method's emission peaks were 0.15 to 0.9 eV too low.", "I₂ is taken as no richer than at 1000 K and 1 bar, and all else is at 0 K. With the Fermi level less than 0.64 eV below the conduction-band bottom its energy is below zero, so it would form until it had pushed the Fermi level back.", "Only the nearest neighbours are listed, so longer bonds may be left out. HSE06 often makes so wide a gap too narrow, by a few tenths of an eV or, in the widest, by over 2 eV, so levels may lie further from one edge or both than is given, and one just inside the true gap may be missed. The edges' error also passes into the formation energies of charged states, and of those with a shallow or localised carrier."]}, "run_times": {"this_property": ["Our DFT code, r²SCAN single point, 2 runs (8 atoms): 8 s (50 k-points) and 11 s (162 k-points) on 4 vCPUs (AMD EPYC).", "Our DFT code, r²SCAN single point with band energies, 3 runs (8 atoms, 50 k-points): from 12 s (bands at 19 k-points) to 16 s (bands at 41 k-points) on 4 vCPUs (AMD EPYC), summing to 41 s.", "Our DFT code, HSE06 single point with band energies (8 atoms, 50 k-points, bands at 3 k-points): 2.4 min on 16 vCPUs (Intel Xeon).", "Our DFT code, r²SCAN single point with band energies (8 atoms, 4×4×4 k-mesh, bands at 4 k-points): 8 s on 4 vCPUs (Intel Xeon).", "Our DFT code, r²SCAN DFPT Γ-point phonons, permittivity and Born charges with their ground state (8 atoms, 4×4×4 k-mesh, further k-points of its own for the field's response): 45 s on 16 vCPUs (Intel Xeon).", "pydefect, finite-size charge corrections, 12 runs: 1 to 4 s each on 4 vCPUs (AMD EPYC), summing to 33 s.", "Its runs, timed or not, include those on the perfect crystal, and any on an element, but not those behind its hull of competing phases."]}}